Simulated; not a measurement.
{"formula": "Mn3Ir", "space_group": "P4/mmm", "property": "relaxed structure and formation energy", "method": {"name": "r²SCAN", "program": "dft", "known_error": "On magnetic metals in our tests, it missed measured formation enthalpies by 0.08 eV per atom and volumes by 2% on average. Its competing phases and elements may have used any of our builds. Put on one zero, their energies agreed within 0.13 meV per atom in nine of ten, but about one magnetic run in fifty ended in another state."}, "notes": ["A learned potential took the relaxation's first steps, and DFT finished it. No distortion of lower symmetry was looked for, except any that an order of spins or orbitals brings, so the crystal may be unstable against one.", "The values with spin–orbit coupling rest on a further run, with no atom moved and the spins started along c. All the others leave it out.", "In our tests the cohesive energies of 22 transition metals missed by 0.4 eV per atom on average, and a compound carries its elements' errors in proportion.", "The states at the Fermi level are averaged over about 0.1 eV.", "A label such as Mn1 counts that element's sites, in the structure's order.", "The formation energy is relative to antiferromagnetic δ-Mn (lower in r²SCAN than its usual form) and fcc Ir.", "r²SCAN can give a metal moments that are too large, or that the real one lacks, and can choose the wrong order.", "r²SCAN's large moments on Mn made several metals' volumes over 5% too large in our tests."], "caution": "Some of these results are doubtful; see the notes after them.", "values": {"formation_energy_eV_per_atom": -0.269, "energy_above_hull_meV_per_atom": 94, "cohesive_energy_eV_per_atom": 4.47, "band_gap_eV": 0.0, "states_at_fermi_level_per_eV_per_atom": 0.46, "unenhanced_sommerfeld_coefficient_mJ_per_K2_per_mol_of_atoms": 1.08, "density_g_per_cm3": 10.42, "volume_Å3_per_atom": 14.22, "magnetic_order": "ferrimagnetic", "kind_of_order_is_decided_in_this_method": false, "net_moment_μB_per_formula_unit": 4.46, "formation_energy_with_spin_orbit_eV_per_atom": -0.262, "band_gap_with_spin_orbit_eV": 0.0, "states_at_fermi_level_with_spin_orbit_per_eV_per_atom": 0.45, "dimensions_of_bonding": 3, "is_polar": false, "nearest_neighbours_Å": {"Mn–Mn": 2.64, "Mn–Ir": 2.65}, "neighbours": {"Mn1": "8 Mn at 2.64 Å and 2 Ir at 2.90 Å", "Mn2": "6 Mn (4 at 2.64, 1 at 2.88 and 1 at 2.92 Å) and 4 Ir at 2.65 Å", "Ir": "10 Mn (8 at 2.65 and 2 at 2.90 Å) and 4 Ir at 3.13 Å"}, "lowest_mixture_of_other_formulas": [{"formula": "Mn5Ir", "space_group": "Cmmm", "share_of_atoms": 0.5, "formation_energy_eV_per_atom": -0.23, "structure_is_from": "Alexandria"}, {"formula": "Mn2Ir", "space_group": "Cmmm", "share_of_atoms": 0.5, "formation_energy_eV_per_atom": -0.42, "structure_is_from": "our own calculations"}], "energy_above_that_mixture_meV_per_atom": 56}, "measured": ["Measured on IrMn3 (L12 (AuCu3 type), Pm-3m): band gap 0 eV (metallic, no gap).", "Measured on IrMn3 (L12 (AuCu3 type), Pm-3m): density 11070 kg/m³."], "structure": {"cell": {"a": 3.131, "c": 5.803}, "sites": [["Mn", "1a", 0, 0, 0], ["Mn", "2h", 0.5, 0.5, 0.2483], ["Ir", "1b", 0, 0, 0.5]], "relaxed_in": "r²SCAN", "before_relaxation": {"source": "a calculated one from the Alexandria database", "space_group": "Pmmm", "cell": {"a": 2.639, "b": 3.634, "c": 5.203}, "sites": [["Mn", "1a", 0, 0, 0], ["Mn", "2t", 0.5, 0.5, 0.246], ["Ir", "1c", 0, 0, 0.5]]}}, "notes_on_the_results": {"notes": ["The hull is built from a list of measured and predicted phases of these elements, in the same method. Most of those were relaxed by a learned potential and then loosely by DFT, which in a few left the potential's cell as it was. Where a further search of such a phase's structure and magnetic order ended lower and lowers the hull, that result counts.", "The crystal's relaxation moved far from the starting structure.", "The crystal's relaxation began in space group Pmmm with 4 atoms in the primitive cell, and ended within 0.03 Å of the higher symmetry of space group P4/mmm.", "The crystal lies 94 meV per atom above another structure of this formula, one built by analogy with a form of Re₃Ir, in space group Pm-3m. That structure has a formation energy of −0.363 eV per atom and 13.9 Å³ per atom, and is listed with 4 atoms in its primitive cell. On its own mesh of k-points, that structure's gap is zero in r²SCAN.", "The magnetic order is undecided, since the lowest states are too close to rank with confidence."]}, "run_times": {"relaxation_and_ground_state": ["The learned potential PET-OMat, first guess at the structure, which DFT may not use (4 atoms): 9 s on 4 vCPUs (AMD EPYC).", "r²SCAN single point, 28 runs (spin-polarised): from 7 s (4 atoms, 180 k-points) to 27 s (8 atoms, 400 k-points, light settings) on 4 vCPUs (AMD EPYC), summing to 5.8 min.", "r²SCAN single point, 3 runs (8 atoms, spin-polarised): from 8 s (400 k-points, light settings) to 11 s (800 k-points) on 16 vCPUs (AMD EPYC), summing to 29 s.", "r²SCAN relaxation, 7 runs (spin-polarised): from 10 s (8 atoms, 336 k-points, 5 steps) to 39 s (4 atoms, 3,600 k-points, 10 steps) on 16 vCPUs (AMD EPYC), summing to 2.0 min.", "r²SCAN relaxation (4 atoms, 576 k-points, spin-polarised, 4 steps): 13 s on 4 vCPUs (AMD EPYC).", "r²SCAN single point with band energies (4 atoms, 3,600 k-points, bands at 337 k-points, spin-polarised): 14 s on 16 vCPUs (AMD EPYC).", "r²SCAN single point with density of states (4 atoms, 2,744 k-points, spin-polarised): 7 s on 16 vCPUs (AMD EPYC).", "r²SCAN+SOC single point with density of states (4 atoms, 2,744 k-points): 25 s on 16 vCPUs (AMD EPYC).", "Together these used 77 vCPU-minutes."]}}